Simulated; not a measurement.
{"formula": "CuS", "space_group": "P6_3/mmc", "property": "relaxed structure and ground state", "method": {"name": "HSEsol", "program": "dft", "in_general": "The crystal is relaxed with density functional theory in a plane-wave PAW code, using HSEsol, a hybrid of PBEsol with a quarter of exact exchange at short range, with spin. DFT starts from a learned potential's guess (PET-MAD or PET-OMat) where that lies near the starting structure, and from the starting structure too where the guess goes far. A few collinear magnetic orders are tried wherever a moment survives, and the relaxation keeps the starting symmetry unless such an order lowers it. All this is at 0 K, for perfectly ordered crystals, without zero-point energy, spin–orbit coupling, a Hubbard U or long-range dispersion forces. Here r²SCAN relaxes each crystal first and searches its magnetic orders. HSEsol then relaxes it again on a coarser k-mesh, and its energy is corrected to the usual mesh by the change that r²SCAN shows between the two. In HSE06, where we tested it, that leaves an error of about 2 meV per atom in an insulator, and up to 20 in a metal. Where both functionals give a crystal no moments and a gap of over 0.15 eV, and r²SCAN shows that the coarser mesh displaces its structure, that is corrected in the same way.", "caveats": ["HSEsol keeps HSE06's screening length, which HSE06's authors chose partly by its agreement with 13 solids' measured band gaps."]}, "notes": ["HSEsol began from r²SCAN's result, and ran on a coarser k-mesh. Its energy is corrected to the usual mesh by the change that r²SCAN shows between the two, which in a metal leaves it uncertain by 5 to 20 meV per atom."], "values": {"volume_Å3_per_atom": 16.51, "density_g_per_cm3": 4.81, "formation_energy_eV_per_atom": -0.282, "band_gap_eV": 0.0, "magnetic_order": "none"}, "structure": {"cell": {"a": 3.758, "c": 16.198}, "sites": [["Cu", "2c", "1/3", "2/3", 0.25], ["Cu", "4f", "1/3", "2/3", 0.6071], ["S", "2d", "1/3", "2/3", 0.75], ["S", "4e", 0, 0, 0.0634]], "relaxed_in": "HSEsol", "starting_structure": "a measured one from the Crystallography Open Database", "before_relaxation": {"space_group": "P6_3/mmc", "cell": {"a": 3.796, "c": 16.382}, "sites": [["Cu", "2c", "1/3", "2/3", 0.25], ["Cu", "4f", "1/3", "2/3", 0.6072], ["S", "2d", "1/3", "2/3", 0.75], ["S", "4e", 0, 0, 0.0637]]}}, "measured": ["Measured at an unlisted temperature: a = 3.796 Å and c = 16.382 Å (Ohmasa et al., Mineralogical Journal, 1977; COD 9009723). The relaxed volume is 3.1% smaller. In the measured cell, the relaxed fractional coordinates put every atom within 0.01 Å of its measured place."], "notes_on_the_results": {"notes": ["Relaxed CuS: space group P6_3/mmc, 12 atoms in the primitive cell, 16.51 Å³ per atom, 4.81 g/cm³", "Neighbours: Cu1 has 3 S at 2.17 Å [CuS₃ trigonal plane]. Cu2 has 4 S (3 at 2.28 and 1 at 2.32 Å) [CuS₄ tetrahedron]. S1 has 5 Cu (3 at 2.17 and 2 at 2.32 Å). S2 has 1 S at 2.05 Å and 3 Cu at 2.28 Å. The shortest Cu–Cu distance is 3.17 Å.", "Formation energy: −0.282 eV per atom, from fcc Cu (space group Fm-3m) and orthorhombic S₈ (space group Fddd).", "Magnetism: no moments. r²SCAN gives no moments. A start with parallel high spins in HSEsol ends with a net moment of 0.07 μB per formula unit, on 98 k-points. So faint a moment can come from the mesh, and it was tested on two finer ones. On 162 points it dies away. Held at its first size there, it raises the energy by 1.31 meV per atom. On 300 points it dies away. Held at its first size there, it raises the energy by 1.53 meV per atom. So the state without moments is given.", "r²SCAN had relaxed the crystal to 16.77 Å³ per atom.", "Band gap (HSEsol): none, so it is a metal."]}, "run_times": {"this_calculation": ["r²SCAN single point, 8 runs (12 atoms): from 4 s (98 k-points) to 29 s (72 k-points, spin-polarised) on 4 vCPUs (AMD EPYC), summing to 1.9 min.", "r²SCAN single point (12 atoms, 507 k-points, spin-polarised): 12 s on 16 vCPUs (AMD EPYC).", "r²SCAN relaxation (12 atoms, 300 k-points, 5 steps): 13 s on 16 vCPUs (AMD EPYC).", "HSEsol single point, 4 runs (12 atoms, 98 k-points): from 33 s to 6.0 min (spin-polarised) on 16 vCPUs (AMD EPYC), summing to 10 min.", "PBEsol+U single point (12 atoms, 16 k-points, spin-polarised): 3 s on 4 vCPUs (AMD EPYC).", "HSEsol relaxation, 2 runs (12 atoms, 98 k-points, 6 steps): 3.1 min and 6.0 min (spin-polarised) on 16 vCPUs (AMD EPYC).", "HSEsol single point, 2 runs (12 atoms): 1.7 min (162 k-points) and 4.2 min (300 k-points) on 16 vCPUs (Intel Xeon).", "HSEsol single point, 6 runs (12 atoms, spin-polarised): from 1.9 min (162 k-points) to 8.9 min (300 k-points) on 32 vCPUs (Intel Xeon), summing to 32 min.", "PBEsol+U single point (12 atoms, 16 k-points, spin-polarised): 15 s on 4 vCPUs (Intel Xeon).", "Together these used 24 vCPU-hours."]}}